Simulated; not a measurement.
{"material": "amorphous SiO₂/largely crystalline HfO₂ with an oxide layer of 50% Mg and 50% Y", "family": "dipole layers between amorphous silica and largely crystalline hafnia", "design": {"dopant": "Mg", "codopant": "Y", "share": 50}, "added_cations_1e14_per_cm2": {"Mg": 3.63, "Y": 3.63}, "method": "Learned potentials made this structure. NEP89 quenched the two films, and PET-MAD relaxed them, and then, with every mass set to 25 u, melted the middle of the stack at 5000 K, held it at 3200 K for 4.5 ps, cooled it to 1400 K in 9 ps and then to 100 K, and relaxed it. r²SCAN at 500 eV (PAW, Γ point, dipole correction) then relaxed it for up to 12 steps, towards 0.12 eV/Å. Atoms tagged 0 stayed where the potentials put them, and those tagged 2 moved as one body. The undoped stacks' and crystalline oxides' values were calculated beforehand in the DFT code, with the same PAW files. A threshold shift is the vacuum step of a blank, which is the same stack with a layer of HfO₂, less this stack's.", "check_against_measurements": "This method missed its check: for six elements, differences between mean shifts were 0.32 V off, where 0.25 was allowed and predicting no change gives 0.44. That supports a large change's direction, and not its size. The other quantities are unchecked. Measured with Y alone, in other stacks: −0.14 V for 0.1 nm of its oxide, and −0.22 V for 0.7 nm (Zheng et al., IEEE Transactions on Electron Devices, 2022).", "limits": "There is no silicon channel, gate metal or fixed charge, and the layer was put at the interface by hand. The potentials have no explicit long-range electrostatics. PET-MAD's energies favour large dipoles more than r²SCAN's do, so it probably exaggerates differences between layers. The slab's free faces can set its gap. The melt's height is fixed by an assumed volume for each oxide, which the added thickness mostly repeats.", "note": "This is one small glass. Its step scatters from glass to glass by 0.6 to 1.2 V, depending on the layer, so only the mean of many is a prediction. A state's shares are as the DFT code divides it among the atoms, and another division would give other shares.", "zero_of_the_shifts": "The blank only adds HfO₂ to HfO₂, which should shift nothing, yet its vacuum step lies 0.26 ± 0.05 V from that of the stack with no layer, for an unknown cause. So the zero of these shifts is unsure by about that much, and those from the blank were mostly more negative than the measured ones.", "threshold_shift_of_all_cells_V": {"mean": -0.422, "standard_error": 0.072, "cells": 128, "mean_from_the_stack_with_no_layer": -0.158}, "r2SCAN": {"vacuum_step_hafnia_less_silica_eV": -0.083, "slab_gap_eV": 4.038, "highest_filled_state_shares": {"O": 0.96, "Si": 0.0, "Hf": 0.04, "Y": 0.0, "Mg": 0.0}, "lowest_empty_state_shares": {"O": 0.6, "Si": 0.12, "Hf": 0.15, "Y": 0.06, "Mg": 0.07}, "threshold_shift_V": -1.418, "largest_force_left_eV_per_angstrom": 0.047, "dopants": {"Mg": {"effective_coordination_number": 3.88, "oxygen_bond_angstrom": 2.008, "share_of_its_oxygens_on_Si": 0.69, "share_of_its_oxygens_on_Hf": 0.46}, "Y": {"effective_coordination_number": 5.2, "oxygen_bond_angstrom": 2.272, "share_of_its_oxygens_on_Si": 0.38, "share_of_its_oxygens_on_Hf": 0.86}}, "Si_O_Si_bridges": 39, "oxygens_on_one_Si": 19, "O_O_bonds": 0}, "structure_from_the_learned_potentials": {"cell_angstrom": [10.5, 10.5, 29.0], "elements": "O Si O O O O Si O O O Si O O O Si O O Si O Si O Si O O O Si O Si Si O Si Si O O O O Si O O O O O Si O O O O O Si Si Si Si O O O O O O O O Si O O Si Si Si O O Si O Si O O Hf O Hf Hf Hf Hf O Hf O Hf Hf O O Hf O Hf O Hf O Hf O O Hf O O O Hf O Hf O O O O O O O O O O Hf O O O O O O O O O O O Hf Hf Hf O Hf O O Hf O O O O Hf O Hf O Hf O O O O O O O O O Y Mg Mg O Y Y Y O O O Mg Mg", "tags": "010100001001101001000101011101000010001111011110110101011011111010010011112211221221121212112222111112212221122121222111122212211112121112222121111111111111111111", "positions_angstrom": [[2.121, 7.28, 5.326], [6.367, 8.558, 10.05], [10.264, 1.556, 8.061], [2.388, 0.31, 17.909], [2.691, 8.242, 7.815], [8.355, 8.876, 6.88], [4.831, 10.38, 6.209], [0.05, 10.174, 6.1], [8.478, 1.612, 11.188], [6.27, 8.581, 8.448], [0.687, 0.964, 6.837], [4.046, 0.231, 12.572], [1.276, 2.489, 10.103], [10.127, 7.461, 5.697], [0.248, 0.547, 13.76], [0.096, 8.623, 8.113], [5.405, 4.219, 6.476], [5.021, 6.084, 10.174], [1.073, 3.748, 7.666], [0.381, 2.865, 8.82], [3.674, 9.359, 5.631], [8.346, 3.081, 10.222], [3.021, 3.514, 5.802], [5.853, 3.977, 15.15], [0.8, 4.905, 5.342], [1.907, 7.474, 16.443], [6.309, 6.239, 13.684], [3.346, 4.601, 12.186], [0.868, 6.426, 5.909], [4.644, 4.714, 11.049], [1.425, 3.586, 6.09], [3.498, 0.993, 8.432], [4.831, 1.484, 5.735], [4.603, 10.494, 7.802], [7.685, 9.313, 10.47], [6.742, 6.724, 6.718], [9.913, 8.779, 6.65], [4.023, 2.496, 8.034], [3.286, 0.656, 9.98], [10.451, 3.652, 12.184], [8.177, 4.15, 14.338], [7.579, 4.137, 11.138], [6.857, 8.356, 6.962], [3.727, 6.984, 10.099], [2.654, 8.262, 12.148], [9.627, 3.663, 9.456], [6.27, 7.017, 10.675], [1.055, 6.288, 7.528], [2.43, 7.152, 11.071], [5.251, 5.365, 14.519], [1.317, 7.613, 8.418], [7.108, 2.944, 14.83], [0.813, 2.128, 5.687], [0.572, 9.445, 13.772], [2.126, 0.716, 7.58], [5.628, 1.35, 10.746], [2.682, 3.155, 12.12], [6.137, 9.443, 5.966], [7.302, 2.488, 9.13], [1.248, 7.381, 9.999], [4.476, 0.257, 11.024], [7.011, 10.292, 12.85], [2.245, 5.688, 11.757], [5.452, 5.758, 7.089], [7.936, 1.123, 12.673], [3.242, 7.932, 6.298], [4.287, 6.706, 6.482], [5.053, 9.297, 10.628], [4.372, 2.923, 6.491], [5.309, 5.519, 8.696], [1.125, 2.684, 11.752], [9.207, 6.815, 12.837], [7.826, 4.968, 20.046], [5.384, 0.415, 14.119], [2.646, 3.682, 21.653], [4.397, 5.097, 22.139], [2.263, 1.456, 16.338], [7.441, 1.148, 17.286], [4.396, 10.344, 22.152], [6.151, 6.209, 21.859], [9.702, 0.781, 19.48], [9.645, 3.679, 21.657], [0.896, 5.094, 22.139], [2.63, 5.823, 19.233], [7.18, 6.792, 16.852], [2.646, 0.957, 21.856], [8.161, 4.972, 16.305], [4.395, 8.97, 23.624], [9.689, 3.958, 19.485], [7.892, 3.721, 23.612], [6.51, 6.254, 18.93], [3.634, 0.64, 15.094], [9.647, 2.428, 23.241], [2.646, 8.931, 21.669], [4.393, 3.725, 23.61], [0.898, 10.342, 22.152], [8.265, 2.385, 19.005], [7.655, 7.879, 19.191], [7.897, 10.421, 20.069], [10.231, 7.502, 14.378], [9.173, 0.911, 13.658], [7.898, 5.094, 22.142], [0.896, 6.529, 23.67], [5.147, 7.778, 18.482], [4.397, 1.286, 23.669], [6.144, 3.684, 21.655], [6.144, 8.932, 21.669], [3.237, 8.445, 16.444], [9.869, 5.859, 15.484], [0.897, 1.284, 23.671], [0.899, 3.723, 23.61], [9.626, 4.708, 17.658], [2.647, 7.676, 23.248], [2.39, 7.69, 19.228], [7.902, 6.528, 23.673], [9.646, 0.951, 21.861], [6.149, 0.957, 21.859], [0.305, 2.373, 19.316], [8.566, 8.428, 14.959], [6.693, 9.575, 17.223], [8.024, 2.861, 16.279], [9.648, 6.207, 21.855], [9.645, 8.928, 21.668], [4.396, 6.53, 23.668], [6.256, 9.494, 19.339], [7.895, 10.342, 22.154], [6.147, 2.432, 23.24], [0.923, 5.093, 19.94], [2.585, 9.606, 19.431], [5.339, 8.983, 14.586], [2.083, 6.046, 17.254], [2.647, 2.433, 23.238], [3.995, 4.896, 13.598], [2.645, 6.209, 21.854], [9.177, 0.12, 17.648], [2.031, 3.307, 16.631], [5.298, 7.992, 16.452], [7.897, 1.283, 23.674], [9.648, 7.675, 23.248], [0.897, 8.97, 23.624], [6.148, 7.678, 23.25], [4.55, 5.225, 19.785], [7.892, 8.969, 23.626], [5.964, 1.185, 18.57], [1.009, 1.216, 12.485], [0.792, 10.196, 20.059], [6.866, 2.209, 13.305], [1.786, 7.186, 14.81], [0.461, 8.155, 16.748], [6.626, 4.566, 17.846], [6.234, 3.163, 19.494], [0.779, 4.735, 16.479], [5.815, 3.229, 10.284], [6.398, 1.429, 15.511], [7.351, 8.0, 13.125], [8.776, 8.434, 17.214], [2.815, 9.097, 14.037], [4.422, 10.09, 20.038], [0.731, 1.086, 15.189], [4.705, 6.266, 15.738], [7.303, 0.644, 9.852], [8.913, 4.797, 12.624]]}, "structure_after_r2SCAN": {"cell_angstrom": [10.5, 10.5, 29.0], "elements": "O Si O O O O Si O O O Si O O O Si O O Si O Si O Si O O O Si O Si Si O Si Si O O O O Si O O O O O Si O O O O O Si Si Si Si O O O O O O O O Si O O Si Si Si O O Si O Si O O Hf O Hf Hf Hf Hf O Hf O Hf Hf O O Hf O Hf O Hf O Hf O O Hf O O O Hf O Hf O O O O O O O O O O Hf O O O O O O O O O O O Hf Hf Hf O Hf O O Hf O O O O Hf O Hf O Hf O O O O O O O O O Y Mg Mg O Y Y Y O O O Mg Mg", "tags": "010100001001101001000101011101000010001111011110110101011011111010010011112211221221121212112222111112212221122121222111122212211112121112222121111111111111111111", "positions_angstrom": [[2.121, 7.28, 5.326], [6.441, 8.644, 10.041], [10.264, 1.556, 8.061], [2.658, 0.769, 17.927], [2.691, 8.242, 7.815], [8.355, 8.876, 6.88], [4.831, 10.38, 6.209], [0.05, 10.174, 6.1], [8.618, 1.829, 11.236], [6.27, 8.581, 8.448], [0.687, 0.964, 6.837], [4.169, 0.372, 12.608], [1.298, 2.56, 10.109], [10.127, 7.461, 5.697], [0.391, 0.85, 13.839], [0.096, 8.623, 8.113], [5.405, 4.219, 6.476], [5.078, 6.2, 10.15], [1.073, 3.748, 7.666], [0.381, 2.865, 8.82], [3.674, 9.359, 5.631], [8.417, 3.27, 10.26], [3.021, 3.514, 5.802], [5.968, 4.308, 15.156], [0.8, 4.905, 5.342], [2.08, 7.869, 16.45], [6.332, 6.567, 13.628], [3.431, 4.832, 12.257], [0.868, 6.426, 5.909], [4.72, 4.893, 11.117], [1.425, 3.586, 6.09], [3.498, 0.993, 8.432], [4.831, 1.484, 5.735], [4.603, 10.494, 7.802], [7.75, 9.421, 10.456], [6.742, 6.724, 6.718], [9.913, 8.779, 6.65], [4.023, 2.496, 8.034], [3.33, 0.679, 9.992], [10.54, 3.905, 12.124], [8.297, 4.532, 14.346], [7.694, 4.359, 11.168], [6.857, 8.356, 6.962], [3.801, 7.126, 10.1], [2.693, 8.538, 12.082], [9.673, 3.755, 9.402], [6.351, 7.098, 10.619], [1.055, 6.288, 7.528], [2.508, 7.353, 11.076], [5.34, 5.694, 14.545], [1.317, 7.613, 8.418], [7.256, 3.318, 14.851], [0.813, 2.128, 5.687], [0.707, 9.753, 13.804], [2.126, 0.716, 7.58], [5.654, 1.49, 10.791], [2.753, 3.396, 12.102], [6.137, 9.443, 5.966], [7.326, 2.643, 9.242], [1.302, 7.437, 10.004], [4.538, 0.359, 11.046], [7.191, 10.6, 12.849], [2.348, 5.939, 11.857], [5.452, 5.758, 7.089], [8.107, 1.431, 12.75], [3.242, 7.932, 6.298], [4.287, 6.706, 6.482], [5.164, 9.412, 10.673], [4.372, 2.923, 6.491], [5.309, 5.519, 8.696], [1.203, 2.905, 11.738], [9.324, 7.132, 12.856], [8.045, 5.49, 20.072], [5.55, 0.756, 14.141], [2.868, 4.264, 21.684], [4.619, 5.678, 22.17], [2.482, 1.855, 16.33], [7.632, 1.575, 17.326], [4.618, 10.925, 22.184], [6.373, 6.79, 21.89], [9.91, 1.289, 19.498], [9.867, 4.26, 21.688], [1.118, 5.676, 22.17], [2.829, 6.366, 19.298], [7.357, 7.214, 16.889], [2.868, 1.538, 21.888], [8.338, 5.372, 16.344], [4.617, 9.551, 23.655], [9.909, 4.463, 19.531], [8.115, 4.303, 23.643], [6.689, 6.702, 18.978], [3.825, 1.021, 15.069], [9.869, 3.009, 23.272], [2.868, 9.512, 21.7], [4.615, 4.306, 23.641], [1.12, 10.924, 22.184], [8.486, 2.872, 19.058], [7.831, 8.346, 19.232], [8.091, 10.935, 20.09], [10.378, 7.816, 14.391], [9.318, 1.253, 13.772], [8.12, 5.676, 22.174], [1.118, 7.11, 23.701], [5.32, 8.254, 18.517], [4.619, 1.867, 23.7], [6.366, 4.266, 21.686], [6.366, 9.513, 21.7], [3.409, 8.838, 16.406], [10.061, 6.167, 15.458], [1.119, 1.866, 23.702], [1.121, 4.304, 23.641], [9.811, 5.155, 17.681], [2.869, 8.257, 23.279], [2.54, 8.223, 19.232], [8.124, 7.11, 23.704], [9.868, 1.533, 21.892], [6.371, 1.538, 21.89], [0.525, 2.886, 19.341], [8.72, 8.738, 14.98], [6.894, 10.02, 17.257], [8.167, 3.283, 16.31], [9.87, 6.788, 21.886], [9.867, 9.509, 21.699], [4.619, 7.111, 23.699], [6.46, 9.967, 19.394], [8.117, 10.923, 22.186], [6.369, 3.014, 23.271], [1.114, 5.64, 19.976], [2.804, 10.122, 19.496], [5.568, 9.342, 14.632], [2.276, 6.475, 17.313], [2.87, 3.014, 23.27], [4.066, 5.131, 13.679], [2.867, 6.79, 21.885], [9.392, 0.571, 17.686], [2.234, 3.708, 16.565], [5.474, 8.381, 16.491], [8.119, 1.865, 23.705], [9.87, 8.256, 23.279], [1.119, 9.551, 23.655], [6.37, 8.259, 23.281], [4.769, 5.785, 19.838], [8.114, 9.55, 23.657], [6.163, 1.67, 18.588], [1.115, 1.479, 12.532], [1.028, 10.763, 20.095], [7.032, 2.547, 13.315], [1.95, 7.525, 14.825], [0.617, 8.526, 16.728], [6.811, 5.0, 17.897], [6.459, 3.608, 19.56], [0.986, 5.141, 16.516], [5.898, 3.381, 10.45], [6.612, 1.777, 15.511], [7.475, 8.309, 13.175], [8.953, 8.881, 17.257], [2.96, 9.406, 13.99], [4.646, 10.616, 20.076], [0.925, 1.391, 15.242], [4.88, 6.637, 15.772], [7.371, 0.796, 9.994], [9.046, 5.105, 12.612]]}, "run_times": ["melt and quench of 2 cells with the learned potential PET-MAD, 64 runs (162 atoms): 3,751 to 5,517 s each on 4 vCPUs (AMD EPYC).", "r²SCAN relaxation, 128 runs (162 atoms): 134 to 1,151 s each on 16 vCPUs (AMD EPYC, Intel Xeon).", "HSE06 single point, 4 runs (162 atoms): 426 to 586 s each on 16 vCPUs (AMD EPYC)."]}